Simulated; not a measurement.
{"formula": "MnS2", "space_group": "Pa-3", "property": "relaxed structure and ground state", "method": {"name": "PBE+D3", "program": "dft", "in_general": "The crystal is relaxed with density functional theory in a plane-wave PAW code, using PBE+D3, with spin. That is PBE, a GGA functional, with the D3(BJ) correction for dispersion forces. DFT starts from a learned potential's guess (PET-MAD or PET-OMat) where that lies near the starting structure, and from the starting structure too where the guess goes far. A few collinear magnetic orders are tried wherever a moment survives, and the relaxation keeps the starting symmetry unless such an order lowers it. All this is at 0 K, for perfectly ordered crystals, without zero-point energy, spin–orbit coupling or a Hubbard U.", "caveats": ["The ground state's runs didn't search the filling of the open d or f shell, so a state of lower energy, perhaps with a gap, may have been missed."]}, "structure": {"cell": {"a": 5.463}, "sites": [["Mn", "4a", 0, 0, 0], ["S", "8c", 0.3812, 0.3812, 0.3812]], "relaxed_in": "PBE+D3", "starting_structure": "a measured one from the Crystallography Open Database", "before_relaxation": {"space_group": "Pa-3", "cell": {"a": 6.097}, "sites": [["Mn", "4a", 0, 0, 0], ["S", "8c", 0.4012, 0.4012, 0.4012]]}}, "values": {"volume_Å3_per_atom": 13.59, "density_g_per_cm3": 4.85, "formation_energy_eV_per_atom": -0.612, "band_gap_eV": 0.0, "magnetic_order": "ferromagnetic", "net_spin_moment_μB_per_formula_unit": 1.0, "largest_atomic_spin_moment_μB": 1.03}, "measured": ["The calculation began from the structure of COD 9008044 (Zeitschrift fur Kristallographie 89 182 1934)."], "notes_on_the_results": {"notes": ["Relaxed MnS₂: space group Pa-3, 12 atoms in the primitive cell, 13.59 Å³ per atom, 4.85 g/cm³", "Neighbours: Mn has 6 S at 2.28 Å [MnS₆ octahedron, angles 85 to 95°]. S has 1 S at 2.25 Å and 3 Mn at 2.28 Å. The shortest Mn–Mn distance is 3.86 Å.", "Formation energy: −0.612 eV per atom, from antiferromagnetic γ-Mn (space group I4/mmm, not its usual form) and orthorhombic S₈ (space group Fddd).", "Magnetism: ferromagnetic, with a net moment of 1.00 μB per formula unit (μ₀M = 0.286 T). The moments within atomic spheres, whose radii are about 0.4 of each atom's shortest bond and so grow with it, are Mn 1.03, S −0.05 μB.", "This is the lowest state found from 13 collinear starts. On one structure from earlier in the search, far from the final one, rougher runs with fewer k-points give the states these energies in meV per Mn, by the share of Mn–Mn pairs that are opposed: half at 4.03 Å and all at 5.70 Å (1.4 μB on Mn), −9.4; 2/3 at 4.03 Å and 1/3 at 5.70 Å (1.4 μB on Mn), −7.1; 2/3 at 4.03 Å and none at 5.70 Å (1.4 μB on Mn), −6.9; half at 4.03 Å and 2/3 at 5.70 Å (1.4 μB on Mn), −4.9; parallel, 0. With each relaxed and with the full k-points, the best other state (1/3 at 4.03 Å and 1/3 at 5.70 Å) lies 11.3 meV per Mn higher. The list leaves out further states, from −0.6 up.", "The Mn ions lie on a symmetry axis with their d level partly filled, and no run started from a Jahn–Teller distortion that alternates from ion to ion. So PBE+D3 could have missed a gap that needs such a distortion, or an order of the orbitals or charges.", "Band gap (PBE+D3): none, as the valence and conduction bands overlap, by at least 0.06 eV. The density of states at the Fermi level, averaged over about 0.1 eV, is 0.09 per eV per atom. Its spin polarisation is 89%, in favour of the minority spin. It isn't a half-metal: the majority spin has a gap of 0.51 eV, but the Fermi level lies 0.16 eV above it."]}, "run_times": {"this_calculation": ["The learned potential PET-OMat, first guess at the structure, which DFT may not use (12 atoms): 10 s on 4 vCPUs (Intel Xeon).", "PBE+D3 single point, 8 runs (12 atoms, spin-polarised): from 7 s (54 k-points) to 35 s (432 k-points) on 4 vCPUs, summing to 2.0 min.", "PBE+D3 single point, 15 runs (spin-polarised): from 6 s (24 atoms, 5×5×5 k-mesh, light settings) to 37 s (12 atoms, 490 k-points) on 16 vCPUs, summing to 4.2 min.", "PBE+D3 relaxation, 11 runs (spin-polarised): from 11 s (12 atoms, 250 k-points, 7 steps) to 6.6 min (12 atoms, 250 k-points, 39 steps) on 16 vCPUs, summing to 22 min.", "PBE+D3 relaxation, unconverged (24 atoms, 100 k-points, spin-polarised, 40 steps): 7.7 min on 16 vCPUs (AMD EPYC).", "PBE+D3 single point with band energies, 2 runs (12 atoms, 432 k-points, spin-polarised): 7 s (bands at 98 k-points) and 11 s (bands at 248 k-points) on 16 vCPUs (AMD EPYC).", "PBE+D3 single point with band energies, 2 runs (12 atoms, 432 k-points, spin-polarised): 10 s (bands at 7 k-points) and 13 s (bands at 38 k-points) on 4 vCPUs (AMD EPYC).", "s-dftd3, D3 dispersion energies at several volumes (12 atoms): 1 s on 4 vCPUs (AMD EPYC).", "Together these used 9.4 vCPU-hours."]}}